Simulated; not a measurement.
{"about": "The threshold displacement energy is the least kinetic energy that one atom of a crystal has to be given for a defect to be left behind. It decides which ions and electrons damage the crystal in plasma etching, ion implantation and electron microscopy, and it depends strongly on the direction of the kick.", "case": "P, bonded to 4 In, in InP (zinc blende structure), kicked in one direction (about 3° off [1 1 0], 33° from pointing at a bonded neighbour)", "series": ["Displacing P, bonded to 4 In, in InP (zinc blende structure), as the kick's direction (indexed in cubic axes) changes", "Displacing an atom X, bonded to 4 A, in crystals AX of the zinc blende structure, with the kick's direction fixed (about 3° off [1 1 0], 33° from pointing at a bonded neighbour), as the crystal changes"], "method": "Born–Oppenheimer molecular dynamics in r²SCAN, in VASP (plane waves to 300 eV, the PAW files In_d_GW, P, one mean-value k-point, no spin, and Gaussian smearing of 0.1 eV), in a cell of 144 atoms at the lattice constants of r²SCAN. One atom of the relaxed crystal is given the kick, and our own velocity Verlet integrator moves the atoms on VASP's forces. Friction on the half of the atoms that lie farthest from the kick stands in for the rest of the crystal. A trajectory ends once every atom is back on a site of its own element, though not necessarily its first one, or once the damage has stopped changing. What is left is then relaxed, and counts as damage if an atom is still out of place and the cell lies over 0.5 eV above the perfect one. The kick is raised in strides of 20%, or more while no atom gets far, and the first stride that leaves damage is halved. Where an atom first went over 1.8 bonds and came back, at under two thirds of the threshold, the kicks 9.5% on either side are tried too.", "limits": "The nuclei are classical and start at rest, with no thermal or zero-point motion, which would blur the threshold. The electrons stay in their lowest state without spin, so excited states and doping play no part. The cell as a whole is neutral, though a vacancy and an interstitial in it can take opposite charges. Damage counts as lasting if it's still there at the end, however small the barrier to its healing, so much of it may not survive at room temperature. A stronger kick doesn't always leave more damage, and a narrow window of damage can be missed between the kicks that were tried, or below them.", "tests_of_the_method": "The cell's size, the friction and the rules for ending a trajectory were tested without DFT, on 180 thresholds in eight classical models of Si, diamond, SiC, GaN, CdTe, quartz and MgO, against longer runs in cells of about 4,000 atoms with no friction, and with the damage relaxed in both. Of the thresholds for any damage, 60% were the same and 86% within 20%, but 8% differed by over a factor of 1.5, and those for a vacancy and an interstitial did about as well. In the same models a search in steps of 9.5% found a lower window of damage in a tenth of the cases, a median 30% lower. The PAW files' errors at short range are from two free atoms' energy in r²SCAN, in VASP at 400 eV, less that with all electrons, in PySCF. Of 24 relaxed vacancy–interstitial pairs that were drawn at random (in Al2O3, AlN, GaAs, Ge, MgO, Si3N4, SiC, SiGe, SiO2), and run for 0.5 ps at about 250 K, 24 lasted. ", "lab_check": "In tetrahedral semiconductors this method passed its check against measurements. It sets r²SCAN's least threshold for a vacancy and an interstitial, over 10 to 16 directions, against one study's least threshold for each atom, as measured by irradiation with electrons: Si in Si, 10.4 against 12.9 eV (−19%, Loferski and Rappaport, Phys. Rev. 111, 432 (1958)); Ge in Ge, 9.52 against 14.5 eV (−34%, Loferski and Rappaport, Phys. Rev. 111, 432 (1958)); C in diamond, 31.1 against 35 eV (−11%, Phys. Rev. B 14, 3690 (1976)); C in SiC (3C), 18 against 21 eV (−14%, Limoge, C. R. Physique 9, 370 (2008)); As in GaAs, 10.4 against 10 eV (+4%, Barry et al., IEEE Trans. Nucl. Sci. 37, 1726 (1990)); P in InP, 10.4 against 8 eV (+30%, Massarani and Bourgoin, Phys. Rev. B 34, 2470 (1986)); Ga in GaN, 23.7 against 19 eV (+25%, IEEE Trans. Nucl. Sci. (2002)). The median error is 19%, against a pass mark of 25%. Of the 13 pairs whose measured values differ by a factor of 1.5 or more, 11 are in the right order, against a mark of 80%, and the error in their log ratios is 32% of those ratios' size, against a mark of 50%. Our rule for an empty site was changed after InP's first results had been seen. That is 7 of the 14 atoms that were planned, and the rest were left out for their cost and their little use in chips. Indium in InP wasn't among them, as its two measurements disagree (3 to 4 eV, and 6.7), but our 10.4 eV is at least 55% over both, and with 6.7 the pairs' order would just miss its mark. Our damage may be among any element and has to last only a picosecond or less, whereas a measurement is put down to one element, and sees only defects that last far longer.", "crystal_in_r²SCAN": {"name": "InP (zinc blende structure)", "axes_in_which_directions_are_indexed_Å": {"a": [5.902, 0.0, 0.0], "b": [0.0, 5.902, 0.0], "c": [0.0, 0.0, 5.902]}, "volume_per_atom_Å³": 25.7, "masses_Da": {"In": 114.82, "P": 30.97}, "shortest_distance_between_the_supercell's_images_Å": 17.2, "the_struck_atom's_bonds_Å": {"In": [2.56, 2.56, 2.56, 2.56]}, "the_struck_atom's_Bader_charge": -0.93, "mean_Bader_charges": {"In": 0.93, "P": -0.93}}, "direction": {"name": "about 3° off [1 1 0], 33° from pointing at a bonded neighbour", "unit_vector": [0.73, 0.683, -0.04], "atoms_near_its_line": [{"element": "In", "ahead_Å": 2.14, "aside_Å": 1.39}, {"element": "P", "ahead_Å": 4.17, "aside_Å": 0.22}, {"element": "In", "ahead_Å": 4.18, "aside_Å": 2.55}]}, "threshold_displacement_energy_in_r²SCAN": {"for_any_lasting_damage": {"eV": 16.4, "between_eV": [15.7, 17.2]}, "for_a_vacancy_and_an_interstitial": {"eV": 16.4, "between_eV": [15.7, 17.2]}, "about": "Each is the middle of the two kicks that it lies between. The second needs an empty site: one that is left over when as many sites as possible are each given an atom of their own, within 0.8 of their shortest bond, or 0.65 for an atom of another element that has a nearer site. The second is usually sought up to three times the first, or 153 eV. The first also counts switched bonds and swapped atoms, if they cost over 0.5 eV. Either counts damage among any of the crystal's elements, and not only the struck one."}, "kicks_tried_in_r²SCAN": [{"kick_eV": 6.91, "outcome": "no damage: the crystal healed", "farthest_move_of_the_struck_atom_Å": 2.21, "most_kinetic_energy_of_another_atom_eV": 1.5, "fs": 431, "steps": 120, "drift_in_energy_as_percent_of_the_kick": 2.7}, {"kick_eV": 8.29, "outcome": "no damage: the crystal healed", "farthest_move_of_the_struck_atom_Å": 2.46, "most_kinetic_energy_of_another_atom_eV": 1.5, "fs": 450, "steps": 126, "drift_in_energy_as_percent_of_the_kick": 2.6}, {"kick_eV": 9.95, "outcome": "no damage: the crystal healed", "farthest_move_of_the_struck_atom_Å": 2.71, "most_kinetic_energy_of_another_atom_eV": 1.7, "fs": 377, "steps": 90, "drift_in_energy_as_percent_of_the_kick": 3.0}, {"kick_eV": 11.9, "outcome": "no damage: the crystal healed", "farthest_move_of_the_struck_atom_Å": 3.26, "most_kinetic_energy_of_another_atom_eV": 2.0, "fs": 866, "steps": 187, "drift_in_energy_as_percent_of_the_kick": 7.1}, {"kick_eV": 14.3, "outcome": "no damage: the crystal healed", "farthest_move_of_the_struck_atom_Å": 4.5, "most_kinetic_energy_of_another_atom_eV": 2.3, "fs": 1064, "steps": 242, "drift_in_energy_as_percent_of_the_kick": 2.2}, {"kick_eV": 15.7, "outcome": "no damage: the crystal healed as it was relaxed, after 2 P atoms had changed places", "farthest_move_of_the_struck_atom_Å": 5.28, "most_kinetic_energy_of_another_atom_eV": 2.4, "fs": 1676, "steps": 354, "drift_in_energy_as_percent_of_the_kick": -3.5}, {"kick_eV": 17.2, "outcome": "damage (empty sites: 1 P; atoms between sites or sharing one: 1 In and 1 P)", "farthest_move_of_the_struck_atom_Å": 6.88, "most_kinetic_energy_of_another_atom_eV": 2.6, "stored_energy_eV": 5.38, "fs": 1373, "steps": 302, "drift_in_energy_as_percent_of_the_kick": 1.7}], "course_of_the_weakest_damaging_kick_in_r²SCAN": {"kick_eV": 17.2, "columns": ["fs", "the struck atom's distance from its site, Å", "its kinetic energy, eV", "the cell's potential energy, eV"], "rows": [[4.38, 0.45, 16.06, 1.13], [5.5, 0.56, 15.35, 1.83], [7.84, 0.78, 13.36, 3.78], [11.73, 1.11, 9.72, 7.07], [17.72, 1.5, 9.38, 5.85], [26.26, 2.05, 9.86, 4.64], [38.76, 2.82, 6.7, 8.06], [57.2, 3.86, 4.95, 9.58], [86.97, 5.23, 3.04, 10.36], [131.93, 6.08, 0.57, 11.83], [194.4, 6.72, 0.16, 12.91], [293.54, 6.7, 0.55, 11.89], [434.41, 6.81, 0.16, 10.78], [653.37, 5.27, 0.3, 9.9], [976.86, 5.14, 0.09, 9.15]], "highest_potential_energy": {"eV": 13.06, "as_percent_of_the_kick": 76, "fs": 189.2, "the_struck_atom's_distance_from_its_site_Å": 6.69}, "most_kinetic_energy_of_another_atom": {"element": "In", "eV": 2.57, "fs": 24.8}, "closest_approaches_Å": {"In–In": 2.69, "In–P": 1.81, "P–P": 1.89}, "error_of_the_PAW_files_for_two_free_atoms_that_close_as_percent_of_the_kick": {"In–P": -0.3, "P–P": -0.3}}, "what_it_leaves_in_r²SCAN": {"kick_eV": 17.2, "the_struck_atom_ends": "sharing a site of In with an atom of In, 5.3 Å from its start", "empty_sites": [{"element": "P", "from_the_struck_atom's_site_Å": 0.0}], "atoms_out_of_place": 2, "those_atoms": [{"atom": "the struck P (number 1)", "moved_Å": 5.26, "nearest_site": "In", "from_that_site_Å": 1.51, "from_the_nearest_empty_site_or_its_periodic_image_Å": 5.26, "shares_that_site_with_number": 0, "neighbours_Å": [["P", 2.2], ["P", 2.23], ["In", 2.44], ["In", 3.1]]}, {"atom": "another In (number 0)", "moved_Å": 1.08, "nearest_site": "In", "from_that_site_Å": 1.08, "from_the_nearest_empty_site_or_its_periodic_image_Å": 4.47, "shares_that_site_with_number": 1, "neighbours_Å": [["P", 2.44], ["P", 2.44], ["P", 2.47]]}], "atoms_that_took_a_like_atom's_site": 0, "stored_energy_eV": 5.38, "stored_as_percent_of_the_kick": 31}, "energies_by_method": {"about": "Single points in VASP, without spin, on the r²SCAN structures from the kick of 17.2 eV, each less the perfect cell's energy in the same method. They show how far the methods agree on the energies behind the threshold, and aren't thresholds themselves.", "potential_energy_of_its_highest_frame": {"r²SCAN": {"eV": 13.06}, "PBEsol": {"eV": 11.66, "percent_over_r²SCAN": -10.7}, "RPBE": {"eV": 12.09, "percent_over_r²SCAN": -7.4}, "HSE06": {"eV": 13.54, "percent_over_r²SCAN": 3.7}, "with_other_settings": {"r²SCAN on four k-points": {"eV": 13.0, "percent_over_r²SCAN": -0.4}, "r²SCAN at 500 eV, with the PAW files In_d_GW, P_h": {"eV": 13.14, "percent_over_r²SCAN": 0.7}}, "the_methods_agree_on_its_sign": true}, "energy_stored_in_the_relaxed_damage": {"r²SCAN": {"eV": 5.38}, "PBEsol": {"eV": 4.72, "percent_over_r²SCAN": -12.1}, "RPBE": {"eV": 4.7, "percent_over_r²SCAN": -12.7}, "HSE06": {"eV": 5.52, "percent_over_r²SCAN": 2.6}, "with_other_settings": {"r²SCAN on four k-points": {"eV": 5.36, "percent_over_r²SCAN": -0.3}, "r²SCAN at 500 eV, with the PAW files In_d_GW, P_h": {"eV": 5.47, "percent_over_r²SCAN": 1.7}}, "the_methods_agree_on_its_sign": true}, "spin": "In r²SCAN, a start from parallel moments on the atoms around the damage finds no lower state with spin."}, "projectiles_from_r²SCAN's_threshold_for_any_damage": {"about": "The least energy with which each could hand a free atom of this element 16.4 eV, in one head-on collision. These aren't a real ion's thresholds: it loses energy on its way in and pushes on several atoms at once, but in a compound can hand on more by way of another element's atom.", "ions_eV": {"H": 134.0, "He": 40.5, "B": 21.4, "F": 17.4, "Ar": 16.7, "As": 19.8, "Xe": 26.5}, "electron_keV": 194.0}, "doubts": ["Some of these results are doubtful; see the notes after them."], "structures": {"about": "Lengths are in Å, positions are Cartesian, and atoms are counted from 0.", "primitive_cell": {"symbols": ["In", "P"], "cell": [[0.0, 2.951, 2.951], [2.951, 0.0, 2.951], [2.951, 2.951, 0.0]], "positions": [[5.9021, 2.951, 2.951], [1.4755, 1.4755, 1.4755]]}, "struck_atom_of_the_primitive_cell": 1, "supercell_in_primitive_vectors": [[-5, 2, 2], [-2, 5, -1], [2, 1, -5]], "struck_atom_of_the_supercell": {"number": 1, "starts_at": [16.231, -10.329, -1.476]}, "supercell_after_the_kick_of_17.2_eV": {"symbols": ["In", "P", "In", "P", "In", "P", "In", "P", "In", "P", "In", "P", "In", "P", "In", "P", "In", "P", "In", "P", "In", "P", "In", "P", "In", "P", "In", "P", "In", "P", "In", "P", "In", "P", "In", "P", "In", "P", "In", "P", "In", "P", "In", "P", "In", "P", "In", "P", "In", "P", "In", "P", "In", "P", "In", "P", "In", "P", "In", "P", "In", "P", "In", "P", "In", "P", "In", "P", "In", "P", "In", "P", "In", "P", "In", "P", "In", "P", "In", "P", "In", "P", "In", "P", "In", "P", "In", "P", "In", "P", "In", "P", "In", "P", "In", "P", "In", "P", "In", "P", "In", "P", "In", "P", "In", "P", "In", "P", "In", "P", "In", "P", "In", "P", "In", "P", "In", "P", "In", "P", "In", "P", "In", "P", "In", "P", "In", "P", "In", "P", "In", "P", "In", "P", "In", "P", "In", "P", "In", "P", "In", "P", "In", "P"], "cell": [[11.8041, -8.8531, -8.8531], [11.8041, -8.8531, 8.8531], [-11.8041, -8.8531, 8.8531]], "positions": [[20.45, -8.93, -1.06], [20.17, -8.13, 1.23], [20.73, -11.78, 3.06], [16.32, -13.16, 1.51], [20.7, -14.76, 5.91], [16.23, -16.2, 4.42], [23.69, -11.85, 5.98], [19.21, -13.26, 4.46], [20.67, -17.69, 8.85], [16.21, -19.16, 7.36], [14.8, -5.98, -2.94], [10.36, -7.38, -4.41], [15.11, -9.15, 0.11], [10.37, -10.28, -1.45], [17.81, -6.08, 0.02], [13.52, -7.59, -1.41], [14.73, -11.85, 3.02], [10.36, -13.24, 1.44], [17.65, -8.81, 3.19], [13.32, -10.35, 1.52], [14.72, -14.78, 5.93], [10.29, -16.25, 4.36], [17.72, -11.81, 5.95], [13.23, -13.31, 4.47], [20.72, -8.8, 5.99], [16.17, -10.36, 4.53], [14.73, -17.72, 8.86], [10.41, -19.34, 7.12], [17.69, -14.79, 8.82], [13.22, -16.28, 7.38], [20.73, -11.85, 8.82], [16.2, -13.29, 7.38], [14.76, -20.68, 11.83], [10.29, -22.1, 10.34], [11.96, -6.06, -0.01], [7.38, -7.39, -1.5], [8.86, -11.77, 2.91], [4.4, -13.26, 1.45], [11.82, -8.88, 2.98], [7.36, -10.28, 1.47], [14.76, -5.91, 2.98], [10.37, -7.42, 1.47], [8.69, -14.81, 5.75], [4.31, -16.24, 4.25], [11.7, -11.88, 5.94], [7.32, -13.23, 4.32], [14.68, -8.87, 5.96], [10.31, -10.33, 4.45], [17.68, -5.86, 5.98], [13.26, -7.37, 4.46], [11.68, -14.86, 8.86], [6.87, -16.35, 6.86], [14.67, -11.83, 8.84], [10.17, -13.42, 7.36], [17.69, -8.88, 8.84], [13.16, -10.35, 7.39], [11.9, -17.77, 11.98], [7.51, -18.98, 10.57], [14.74, -14.75, 11.77], [10.35, -16.23, 10.68], [5.88, -8.83, 2.97], [1.47, -10.33, 1.51], [8.85, -5.95, 2.89], [4.41, -7.38, 1.46], [11.81, -2.96, 2.89], [7.41, -4.47, 1.39], [5.88, -11.83, 5.91], [1.5, -13.32, 4.46], [8.81, -8.83, 5.88], [4.42, -10.32, 4.44], [11.76, -5.89, 5.9], [7.35, -7.32, 4.43], [8.8, -11.83, 8.85], [4.49, -13.37, 7.41], [11.67, -8.81, 8.8], [7.37, -10.33, 7.36], [14.71, -5.86, 8.82], [10.2, -7.28, 7.37], [8.85, -14.61, 12.02], [4.47, -16.25, 10.42], [11.78, -11.79, 11.76], [7.39, -13.33, 10.35], [14.63, -8.81, 11.64], [10.28, -10.33, 10.29], [11.95, -14.61, 14.8], [7.4, -16.18, 13.42], [5.91, -3.01, 2.83], [1.38, -4.49, 1.44], [8.82, -0.02, 2.89], [4.37, -1.5, 1.43], [3.01, -8.83, 5.96], [-1.42, -10.35, 4.57], [5.89, -5.8, 5.92], [1.53, -7.34, 4.49], [8.75, -3.07, 5.75], [4.43, -4.42, 4.34], [3.02, -11.85, 8.84], [-1.37, -13.38, 7.41], [5.93, -8.83, 8.85], [1.54, -10.33, 7.41], [8.71, -5.75, 8.84], [4.47, -7.32, 7.41], [11.78, -2.93, 8.89], [7.17, -4.16, 7.45], [5.91, -11.82, 11.79], [1.51, -13.31, 10.31], [8.86, -8.83, 11.81], [4.46, -10.33, 10.31], [11.79, -5.88, 11.8], [7.38, -7.34, 10.34], [8.85, -11.72, 14.82], [4.43, -13.27, 13.3], [11.88, -8.85, 14.76], [7.38, -10.32, 13.27], [8.88, -14.72, 17.7], [4.39, -16.24, 16.25], [5.88, 2.93, 2.89], [1.36, 1.53, 1.36], [3.24, -2.62, 5.74], [-1.42, -4.3, 4.54], [5.32, -0.46, 5.61], [1.45, -1.44, 4.32], [0.06, -8.82, 8.85], [-4.38, -10.34, 7.4], [3.03, -5.76, 8.85], [-1.37, -7.28, 7.39], [5.6, -2.39, 8.89], [1.71, -4.19, 7.3], [3.0, -8.81, 11.74], [-1.45, -10.31, 10.29], [5.92, -5.86, 11.82], [1.53, -7.29, 10.29], [2.94, -11.78, 14.73], [-1.48, -13.32, 13.2], [5.89, -8.85, 14.73], [1.52, -10.33, 13.17], [5.88, -11.76, 17.72], [1.43, -13.23, 16.2], [0.08, -2.92, 8.83], [-4.43, -4.38, 7.41], [-0.01, -5.89, 11.78], [-4.43, -7.37, 10.27], [0.05, -8.86, 14.61], [-4.48, -10.36, 13.18]]}}, "notes_on_the_results": {"doubts": ["At 15.7 eV the total energy drifted by -0.5 eV, or 3% of the kick."]}, "run_times": ["r²SCAN relaxation of the crystal's own cell in VASP (2 atoms): 157 s on 16 vCPUs (AMD EPYC).", "r²SCAN relaxation in VASP (144 atoms): 1,391 s on 32 vCPUs (AMD EPYC).", "a leg of a r²SCAN trajectory in VASP, 29 runs (144 atoms): 1,100 to 7,419 s each on 32 vCPUs (AMD EPYC, Intel Xeon).", "r²SCAN relaxation after a trajectory, in VASP, 2 runs (144 atoms): 1,594 to 1,742 s each on 32 vCPUs (AMD EPYC, Intel Xeon).", "single points in VASP (r²SCAN, PBEsol, RPBE), 3 runs (144 atoms): 666 to 1,220 s each on 32 vCPUs (AMD EPYC, Intel Xeon).", "single point in VASP (r²SCAN), 7 runs (144 atoms): 996 to 2,100 s each on 32 vCPUs (AMD EPYC, Intel Xeon).", "single points in VASP (r²SCAN, HSE06), 3 runs (144 atoms): 9,145 to 18,357 s each on 32 vCPUs (AMD EPYC, Intel Xeon).", "r²SCAN single point in VASP, with Bader's charges by critic2 (144 atoms): 715 s on 32 vCPUs (AMD EPYC)."]}